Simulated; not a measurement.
{"material": "amorphous Si₅₆B₃₀Zr₉Al₅ oxynitride with 16% N", "family": "silicate glasses and oxynitrides", "design": {"base": "Si", "second": "Zr", "second_percent": 9, "third": "B", "third_percent": 30, "fourth": "Al", "fourth_percent": 5, "nitrogen": 16}, "nominal_atomic_percent": {"Al": 1.86, "B": 11.15, "N": 10.05, "O": 52.77, "Si": 20.82, "Zr": 3.35}, "method": "One cell of this glass, which learned potentials quenched from the melt and DFT then relaxed. One cell's values scatter about the glass's. Springs kept the hot anions from pairing. So fast a quench leaves more disorder than a real glass has, and the composition may really crystallise or unmix. VASP then calculated the cells in r²SCAN+rVV10 at one k-point, without spin. A cell counts as relaxed if no force is over 0.15 eV/Å. A learned potential proposes how the ions follow a strain or a field, and directions in which it slides are pinned. That can leave one cell's modulus a fifth too high. The moduli are Voigt's averages, an upper bound. Neighbours are counted within 1.32 times the cation's usual distance to its three nearest anions, and their means are over the cations. The mean bond length averages each kind of bond's median. The formation energy is from the elements' crystals and molecules, whose runs had their own cutoff and k-meshes, with no correction. The electrons' responses are plain r²SCAN's. The spectrum is of independent electrons on a finer mesh, with the empty bands raised by HSE06's shift. Tauc's line is fitted where α is 30,000 to 200,000 per cm, and no gap is given where it ends well below the cells' lowest transitions. The index is at 633 nm, from ε∞ in a finite field, with that spectrum's dispersion.", "check_against_measurements": {"summary": "Against measurements on dense films and bulk glasses of oxides and oxynitrides, this method's mean error, and its root-mean-square error in a change, were: density 1% low and 5% (45 cases); Young's modulus 18% low and 21% (29 cases); index 1% high and 3% (34 cases); dielectric constant κ 3% low and 37% (76 cases); Tauc gap 13% low and 23% (31 cases, and 1 with no value). Over amorphous materials of all sorts, they were 1% high and 2% for 50 bond lengths, and 1% high and 13% for 53 coordination numbers. No formation energy or thermal conductivity was compared.", "properties": {"density": {"bar": "met", "least_change_taken_as_resolved": "12%"}, "Young's modulus": {"bar": "missed, with an error in a change of 21% (23% among films), against a bar of 11% and 64% for predicting no change", "least_change_taken_as_resolved": "26%"}, "refractive index": {"bar": "missed, with an error in a change of 4.1% among films, against a bar of 3.5% and 19% for predicting no change", "least_change_taken_as_resolved": "7%"}, "dielectric constant κ": {"bar": "missed, with an error in a change of 37% (45% among films), against a bar of 15% and 90% for predicting no change", "least_change_taken_as_resolved": "45%"}, "Tauc gap": {"bar": "missed, with an error in a change of 23%, against a bar of 9% and 39% for predicting no change", "least_change_taken_as_resolved": "26%"}, "mean bond length": {"bar": "missed, with an error in a change of 2.7% among films, against a bar of 2% and 22% for predicting no change", "least_change_taken_as_resolved": "4%"}, "mean coordination number": {"bar": "missed, with an error in a change of 13% (15% among films), against a bar of 10% and 69% for predicting no change", "least_change_taken_as_resolved": "17%"}}}, "caution": "Some of these results are doubtful; see the notes after them.", "atoms_in_the_cell": {"Al": 1, "B": 11, "N": 10, "O": 53, "Si": 21, "Zr": 4}, "density_g_per_cm3": 2.691, "youngs_modulus_gpa": 70.83, "mean_coordination": 3.865, "mean_bond_length_angstrom": 1.651, "formation_energy_ev_per_atom": -2.533, "static_dielectric_constant": 5.57, "refractive_index": 1.652, "tauc_gap_ev": 5.099, "bulk_modulus_gpa": 51.579, "shear_modulus_gpa": 27.861, "electronic_dielectric_constant": 2.675, "hse06_gap_between_levels_at_gamma_ev": 3.041, "failures": [], "structure_from_the_learned_potential": {"cubic_cell_side_angstrom": 10.931, "positions_angstrom": {"Al": [[1.046, 2.601, 7.984]], "B": [[0.474, 1.797, 10.023], [4.95, 7.964, 0.491], [9.897, 4.57, 9.309], [3.373, 6.108, 0.297], [6.824, 3.607, 1.026], [0.308, 8.264, 4.335], [6.635, 0.766, 2.926], [5.969, 3.079, 7.844], [3.062, 1.544, 1.834], [6.653, 3.503, 3.416], [0.054, 5.008, 0.581]], "N": [[7.282, 3.621, 7.985], [10.305, 1.636, 10.878], [6.53, 4.337, 2.237], [10.133, 6.024, 1.082], [9.993, 3.489, 8.318], [4.788, 3.524, 8.6], [0.946, 4.111, 1.313], [7.137, 2.104, 3.478], [3.46, 4.677, 10.851], [3.32, 0.216, 2.068]], "O": [[6.713, 4.411, 4.482], [2.832, 10.923, 5.231], [1.329, 2.938, 9.847], [9.769, 2.438, 2.655], [6.799, 6.491, 8.067], [0.754, 0.951, 8.986], [2.645, 8.655, 6.345], [8.561, 6.048, 3.319], [9.047, 10.136, 9.657], [9.287, 8.17, 1.685], [9.289, 0.889, 4.751], [10.731, 8.185, 5.586], [1.03, 9.34, 3.926], [0.289, 10.718, 6.037], [1.191, 4.444, 4.836], [5.873, 0.701, 1.817], [8.072, 8.214, 5.47], [2.748, 1.889, 7.834], [0.008, 4.919, 10.105], [5.425, 7.972, 10.144], [8.431, 7.738, 10.175], [0.059, 7.195, 3.487], [0.046, 8.004, 10.301], [6.983, 10.542, 3.576], [1.869, 7.174, 8.408], [3.944, 10.475, 7.652], [0.23, 2.272, 6.366], [4.482, 7.546, 7.791], [1.337, 4.329, 7.329], [2.236, 9.334, 9.826], [2.239, 6.825, 0.022], [2.888, 6.127, 6.189], [9.392, 8.398, 7.759], [5.026, 9.057, 1.309], [4.517, 0.064, 10.506], [3.495, 3.584, 6.002], [0.903, 1.138, 3.847], [6.184, 7.011, 3.511], [4.406, 6.756, 0.908], [5.037, 9.388, 5.457], [8.394, 0.718, 0.993], [2.846, 2.6, 2.77], [8.969, 1.257, 7.204], [9.508, 6.088, 6.451], [5.811, 3.075, 0.26], [6.899, 8.988, 8.381], [5.514, 2.17, 6.893], [8.741, 5.274, 9.448], [2.852, 2.08, 0.515], [9.246, 3.481, 4.874], [6.151, 5.211, 10.061], [8.168, 3.348, 0.741], [8.057, 1.615, 9.483]], "Si": [[4.969, 4.083, 10.215], [9.366, 7.71, 6.3], [8.415, 8.819, 8.955], [8.75, 2.196, 4.012], [2.175, 3.555, 0.243], [1.597, 7.857, 9.872], [9.702, 7.485, 0.223], [2.302, 4.655, 6.054], [6.969, 5.622, 3.35], [5.858, 7.741, 8.615], [10.163, 0.991, 6.123], [1.303, 10.755, 4.706], [2.968, 7.366, 7.234], [9.185, 2.164, 1.157], [4.656, 10.688, 1.198], [3.678, 9.902, 6.159], [8.575, 2.481, 8.22], [7.247, 5.15, 8.852], [8.939, 0.597, 10.381], [4.003, 2.722, 7.284], [9.745, 6.821, 2.54]], "Zr": [[6.543, 8.808, 4.382], [3.014, 0.123, 9.273], [1.062, 3.026, 3.248], [10.341, 4.343, 6.262]]}}, "structure_relaxed_by_dft": {"cubic_cell_side_angstrom": 10.882, "positions_angstrom": {"Al": [[1.028, 2.574, 7.927]], "B": [[0.429, 1.784, 9.963], [4.95, 7.896, 0.522], [9.871, 4.567, 9.244], [3.367, 6.058, 0.289], [6.794, 3.619, 1.03], [0.358, 8.199, 4.336], [6.594, 0.77, 2.924], [5.956, 3.037, 7.77], [3.01, 1.467, 1.732], [6.584, 3.492, 3.424], [0.05, 4.995, 0.562]], "N": [[7.256, 3.606, 7.899], [10.238, 1.631, 10.85], [6.467, 4.335, 2.243], [10.076, 5.992, 1.091], [9.964, 3.46, 8.274], [4.776, 3.456, 8.546], [0.93, 4.069, 1.272], [7.086, 2.099, 3.478], [3.446, 4.632, 10.781], [3.213, 0.143, 1.961]], "O": [[6.62, 4.398, 4.506], [2.872, 0.031, 5.2], [1.28, 2.931, 9.765], [9.729, 2.465, 2.677], [6.758, 6.473, 8.0], [0.696, 0.937, 8.927], [2.652, 8.659, 6.311], [8.514, 5.983, 3.348], [8.972, 10.102, 9.671], [9.204, 8.128, 1.715], [9.259, 0.859, 4.711], [10.782, 8.106, 5.612], [1.075, 9.271, 3.901], [0.331, 10.657, 5.99], [1.189, 4.435, 4.789], [5.768, 0.7, 1.867], [8.126, 8.213, 5.416], [2.715, 1.869, 7.778], [0.03, 4.953, 10.029], [5.413, 7.918, 10.121], [8.373, 7.698, 10.138], [0.052, 7.14, 3.493], [0.037, 8.002, 10.299], [7.01, 10.499, 3.538], [1.809, 7.178, 8.364], [3.944, 10.466, 7.662], [0.247, 2.264, 6.293], [4.429, 7.51, 7.791], [1.343, 4.304, 7.29], [2.25, 9.306, 9.814], [2.241, 6.786, 0.009], [2.858, 6.125, 6.154], [9.369, 8.409, 7.747], [5.037, 8.986, 1.346], [4.587, 0.028, 10.453], [3.49, 3.569, 5.946], [0.916, 1.117, 3.794], [6.15, 7.004, 3.512], [4.398, 6.689, 0.927], [5.074, 9.378, 5.493], [8.3, 0.776, 1.026], [2.826, 2.559, 2.643], [8.957, 1.226, 7.167], [9.453, 6.075, 6.482], [5.803, 3.045, 0.26], [6.854, 8.965, 8.342], [5.493, 2.128, 6.81], [8.705, 5.256, 9.382], [2.83, 2.015, 0.393], [9.144, 3.459, 4.908], [6.126, 5.172, 9.992], [8.147, 3.397, 0.755], [7.995, 1.62, 9.426]], "Si": [[4.954, 4.034, 10.152], [9.381, 7.696, 6.3], [8.365, 8.798, 8.932], [8.696, 2.181, 4.015], [2.152, 3.52, 0.192], [1.581, 7.841, 9.847], [9.639, 7.459, 0.247], [2.297, 4.644, 6.011], [6.908, 5.598, 3.367], [5.818, 7.712, 8.582], [10.145, 0.968, 6.074], [1.348, 10.7, 4.657], [2.924, 7.363, 7.204], [9.146, 2.201, 1.175], [4.615, 10.598, 1.203], [3.698, 9.901, 6.167], [8.543, 2.464, 8.157], [7.218, 5.127, 8.776], [8.852, 0.621, 10.37], [3.981, 2.677, 7.222], [9.68, 6.774, 2.556]], "Zr": [[6.555, 8.792, 4.374], [3.024, 0.158, 9.31], [1.071, 3.011, 3.216], [10.287, 4.337, 6.232]]}}, "notes_on_the_results": {"known_limit": "Over the 6 cells of amorphous Si₅₆B₃₀Zr₉Al₅ oxynitride with 16% N, 6 of the 67 B atoms have only two neighbours. The learned potential's fast quench often leaves such atoms, so boron's coordination here, and the properties that depend on it, needn't be a real glass's."}, "run_times": ["melt and quench on the learned potential PET-MAD-S 1.6 (with VASP's single points, to correct its pressure), 6 runs (97 to 102 atoms): 5,911 to 8,468 s each on 4 vCPUs (AMD EPYC).", "r²SCAN+rVV10 relaxation in VASP, 6 runs (97 to 102 atoms): 208 to 788 s each on 16 vCPUs (AMD EPYC, Intel Xeon).", "r²SCAN response to a field in VASP, 4 runs (97 to 102 atoms): 1,027 to 2,473 s each on 16 vCPUs (AMD EPYC, Intel Xeon).", "r²SCAN+rVV10 force constants in VASP, 4 runs (97 to 102 atoms): 345 to 743 s each on 16 vCPUs (AMD EPYC, Intel Xeon).", "r²SCAN+rVV10 elastic constants in VASP, 6 runs (97 to 102 atoms): 593 to 1,204 s each on 16 vCPUs (AMD EPYC, Intel Xeon).", "HSE06 levels in VASP, 4 runs (97 to 102 atoms): 140 to 214 s each on 16 vCPUs (AMD EPYC, Intel Xeon).", "r²SCAN optical spectrum in VASP, 4 runs (97 to 102 atoms): 332 to 822 s each on 16 vCPUs (AMD EPYC, Intel Xeon)."]}